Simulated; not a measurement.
{"formula": "AgZnF3", "space_group": "R-3c", "property": "elastic stiffness", "method": {"name": "r²SCAN, from the stresses under small strains with the atoms relaxed, at 0 K", "program": "dft", "known_error": "In our tests of r²SCAN on semiconductors and insulators without moments, the bulk modulus was typically 6% from the measured one (167 crystals), and the shear modulus 4%, mostly too high (57)."}, "notes": ["The remaining notes are on the crystal's structure and ground state.", "r²SCAN puts Cu's and Ag's filled d levels too high, so such a compound's gap is typically 1 to 2 eV too narrow, and can close."], "caution": "Some of these results are doubtful; see the notes after them.", "values": {"bulk_modulus_GPa": null, "shear_modulus_GPa": null, "young_modulus_GPa": null, "poisson_ratio": null, "elastically_stable": null, "elastic_constants_GPa": null, "density_g_per_cm3": 6.16}, "structure": {"cell": {"a": 5.628, "c": 13.583}, "sites": [["Ag", "6a", 0, 0, 0.25], ["Zn", "6b", 0, 0, 0], ["F", "18e", 0.4259, 0, 0.25]], "relaxed_in": "r²SCAN", "starting_structure": "a calculated one from the Alexandria database"}, "ground_state": {"method": "r²SCAN", "program": "dft", "energy_above_hull_meV_per_atom": 0, "magnetic_order": "none"}, "notes_on_the_results": {"notes": ["A strain of about 1% moves atoms by up to 0.29 Å, too far for the stresses to be taken as linear in it, so there are no reliable elastic constants. The crystal is very soft along that motion, or unstable. Atoms of the site F move furthest, one of them roughly along [21−1], under the strain ε₃ = +1%, ε₄ = +0.8%, ε₅ = −1.3% (x along a and y in the plane of a and b).", "A linear fit to the stresses all the same gives, in GPa, C₁₁ = 115, C₁₂ = 133, C₁₃ = 77.4, C₃₃ = 110, C₄₄ = −6.4, C₁₄ = 28.9 (atoms relaxed under strains of about 1%, x along a and y in the plane of a and b). By those the crystal would be mechanically unstable, but such a fit can't show that it is. These numbers may be far off, and don't count as results.", "The remaining notes are on the crystal's structure and ground state.", "Learned potentials relaxed some other structures of this formula and put them higher, and DFT didn't calculate them, so one may still be lower."]}, "run_times": {"this_property": ["r²SCAN relaxation in a fixed cell for the elastic constants, 4 runs (10 atoms, 175 k-points): from 14 s to 20 s (both of those: 7 steps) on 16 vCPUs (Intel Xeon), summing to 69 s."]}}